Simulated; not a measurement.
{"formula": "La2Rh4BiSb3", "space_group": "P-4m2", "property": "plasma frequency and Fermi velocity", "method": {"name": "r²SCAN", "program": "The DFT code and BoltzTraP2 26.3.1", "known_error": "In our tests on 28 metals, its plasma frequencies missed the measured ones by 13% in the median and were mostly too high, most of all in the magnets Fe and FeSn, at 1.7 and 2.6 times the measured."}, "notes": ["BoltzTraP2 interpolated the bands from 594 irreducible k-points. The sums over the Fermi surface are at 300 K, without spin–orbit coupling. The plasma frequency is Drude's, unscreened. All electrons are taken to have one mean free path λ, which isn't calculated. Correlations that make electrons heavier are left out.", "These are the figures of the magnetic order that is given, and can change much with that order.", "The remaining notes are on the crystal's structure and ground state.", "The magnetic orders were compared without spin–orbit coupling, which is strong on Rh, and can change which is lowest."], "caution": "The crystal's structure or ground state is in some doubt; see the notes after the results.", "values": {"plasma_frequency_eV": 3.48, "rms_fermi_velocity_1e5_m_per_s": 4.35, "resistivity_times_mean_free_path_1e-16_ohm_m2": 18.9, "lowest_plasma_frequency_eV": 2.45, "highest_plasma_frequency_eV": 3.9, "resistivity_times_mean_free_path_along_best_axis_1e-16_ohm_m2": 15.5, "resistivity_times_mean_free_path_along_worst_axis_1e-16_ohm_m2": 34.0, "spin_polarisation_of_current_percent": 19}, "structure": {"cell": {"a": 4.581, "c": 10.605}, "sites": [["La", "2g", 0, 0.5, 0.2417], ["Rh", "1a", 0, 0, 0], ["Rh", "1b", 0.5, 0.5, 0], ["Rh", "2g", 0, 0.5, 0.6297], ["Bi", "1c", 0.5, 0.5, 0.5], ["Sb", "1d", 0, 0, 0.5], ["Sb", "2g", 0, 0.5, 0.8718]], "relaxed_in": "r²SCAN", "starting_structure": "a calculated one from the Alexandria database"}, "ground_state": {"method": "r²SCAN", "program": "dft", "energy_above_hull_meV_per_atom": 16, "magnetic_order": "ferromagnetic", "kind_of_order_is_decided_in_this_method": false}, "notes_on_the_results": {"notes": ["The plasma frequency is 3.90 eV in the ab plane and 2.45 along c, with a root mean square of 3.48.", "The resistivity times λ is 15.5 × 10⁻¹⁶ Ω m² in the ab plane and 34.0 along c, with a harmonic mean of 18.9.", "The mean plasma frequency is 2.69 eV for the majority spin and 2.21 eV for the minority spin, which add in squares. In these sums the two spins have 0.27 and 0.28 states per eV and atom, with root-mean-square velocities of 4.82 and 3.85 × 10⁵ m/s. With one relaxation time, the current's spin polarisation is 19%, in favour of the majority spin.", "The remaining notes are on the crystal's structure and ground state.", "The magnetic order is undecided, since the lowest states are too close to rank with confidence. DFT often gives a metal weak moments that the real one lacks, so this one's may not be real."]}, "run_times": {"this_property": ["r²SCAN single point with band energies, 7 runs (10 atoms, 512 k-points, spin-polarised): from 27 s (bands at 40 k-points) to 82 s (bands at 594 k-points) on 16 vCPUs (AMD EPYC), summing to 6.6 min.", "BoltzTraP2, band interpolation and Boltzmann transport, 4 runs (10 atoms): from 4 s (13 bands, 40 irreducible k-points) to 13 s (14 bands, 594 irreducible k-points) on 4 vCPUs (AMD EPYC), summing to 26 s.", "Together these used 1.8 vCPU-hours."]}}